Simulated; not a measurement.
{"formula": "CoNi3Pt12", "space_group": "P4/mmm", "property": "relaxed structure and formation energy", "method": {"name": "r²SCAN", "program": "our DFT code", "known_error": "On magnetic metals in our tests, it missed measured formation enthalpies by 0.08 eV per atom and volumes by 2% on average. Its competing phases and elements may have used any of our builds. Put on one zero, their energies agreed within 0.13 meV per atom in nine of ten, but about one magnetic run in fifty ended in another state."}, "notes": ["A learned potential took the relaxation's first steps, and DFT finished it. No distortion of lower symmetry was looked for, except any that an order of spins or orbitals brings, so the crystal may be unstable against one.", "The values with spin–orbit coupling rest on a further run, with no atom moved and the spins started along c. All the others leave it out. In our tests on six compounds, our DFT code and VASP differed by 0.01 eV per atom on average in the coupling's effect on the formation energy.", "The hull is built from a list of measured and predicted phases of these elements, in the same method. Most of those were relaxed by a learned potential and then loosely by DFT, which in a few left the potential's cell as it was.", "In our tests the cohesive energies of 22 transition metals missed by 0.4 eV per atom on average, and a compound carries its elements' errors in proportion.", "The states at the Fermi level are averaged over about 0.1 eV.", "A label such as Ni1 counts that element's sites, in the structure's order.", "The formation energy is relative to ferromagnetic fcc Co (lower in r²SCAN than its usual form), ferromagnetic fcc Ni and fcc Pt.", "Our list of phases has no other structure of this formula, so none was compared.", "r²SCAN puts the magnetic metals Cr, Fe and Co too low in energy beside many of their compounds, so one that has been made can seem unstable, most of all where that element is among its competing phases. In our tests, the formation energies of CoSb, Co₂P, Zr₂Co, HfCo₂, FeGe, FeSi and Cr₃Si lay about 0.1 to 0.2 eV per atom above measured ones, but those of Pt's alloys with Cr or Fe (CrPt₃, FePt, FePt₃ and Fe₃Pt) lay about as far below.", "r²SCAN can give a metal moments that are too large, or that the real one lacks, and can choose the wrong order."], "caution": "Some of these results are doubtful; see the notes after them.", "values": {"formation_energy_eV_per_atom": -0.1, "energy_above_hull_meV_per_atom": 10, "cohesive_energy_eV_per_atom": 5.53, "band_gap_eV": 0.0, "states_at_fermi_level_per_eV_per_atom": 1.16, "unenhanced_sommerfeld_coefficient_mJ_per_K2_per_mol_of_atoms": 2.73, "density_g_per_cm3": 18.59, "volume_Å3_per_atom": 14.38, "magnetic_order": "ferromagnetic", "kind_of_order_is_decided_in_this_method": true, "net_moment_μB_per_formula_unit": 8.13, "formation_energy_with_spin_orbit_eV_per_atom": -0.088, "band_gap_with_spin_orbit_eV": 0.0, "states_at_fermi_level_with_spin_orbit_per_eV_per_atom": 1.24, "dimensions_of_bonding": 3, "is_polar": false, "nearest_neighbours_Å": {"Ni–Pt": 2.72, "Co–Pt": 2.73, "Pt–Pt": 2.73}, "neighbours": {"Co": "12 Pt at 2.73 Å [cuboctahedron]", "Ni1 and Ni2": "12 Pt at 2.72 to 2.74 Å [cuboctahedron]", "Pt1": "4 Co at 2.73 Å and 8 Pt at 2.73 Å [cuboctahedron]", "Pt2, Pt3 and Pt5": "8 Pt at 2.73 Å and 4 Ni at 2.72 to 2.73 Å [cuboctahedron]", "Pt4": "8 Pt at 2.73 Å, 2 Co at 2.73 Å and 2 Ni at 2.74 Å [cuboctahedron]"}, "shortest_distances_of_other_pairs_Å": {"Ni–Ni": 3.84, "Co–Co": 3.86, "Co–Ni": 3.89}, "lowest_mixture_of_other_formulas": [{"formula": "NiPt2", "space_group": "I4/mmm", "share_of_atoms": 0.562, "formation_energy_eV_per_atom": -0.125, "structure_is_from": "Alexandria"}, {"formula": "CoPt8", "space_group": "I4/mmm", "share_of_atoms": 0.312, "formation_energy_eV_per_atom": -0.078, "structure_is_from": "OQMD"}, {"formula": "Co2Pt7", "space_group": "Fmmm", "share_of_atoms": 0.125, "formation_energy_eV_per_atom": -0.123, "structure_is_by_analogy": true}], "energy_above_that_mixture_meV_per_atom": 10}, "structure": {"cell": {"a": 3.858, "c": 15.454}, "sites": [["Co", "1a", 0, 0, 0], ["Ni", "1b", 0, 0, 0.5], ["Ni", "2g", 0, 0, 0.2515], ["Pt", "1c", 0.5, 0.5, 0], ["Pt", "1d", 0.5, 0.5, 0.5], ["Pt", "2h", 0.5, 0.5, 0.2502], ["Pt", "4i", 0, 0.5, 0.1253], ["Pt", "4i", 0, 0.5, 0.3754]], "relaxed_in": "r²SCAN", "before_relaxation": {"source": "a calculated one from the Alexandria database", "space_group": "P4/mmm", "cell": {"a": 3.878, "c": 15.593}, "sites": [["Co", "1a", 0, 0, 0], ["Ni", "1b", 0, 0, 0.5], ["Ni", "2g", 0, 0, 0.25], ["Pt", "1c", 0.5, 0.5, 0], ["Pt", "1d", 0.5, 0.5, 0.5], ["Pt", "2h", 0.5, 0.5, 0.2499], ["Pt", "4i", 0, 0.5, 0.1246], ["Pt", "4i", 0, 0.5, 0.3751]]}}, "notes_on_the_results": {"notes": ["A distortion to a lower symmetry shifts atoms by up to 0.03 Å, which is averaged out in the structure that is given."]}, "run_times": {"relaxation_and_ground_state": ["The learned potential PET-OMat, first guess at the structure, which DFT may not use (16 atoms): 10 s on 4 vCPUs (AMD EPYC).", "Our DFT code, r²SCAN single point, 3 runs (16 atoms): from 17 s (36 k-points, spin-polarised) to 64 s (200 k-points, spin-polarised, light settings) on 4 vCPUs (Intel Xeon), summing to 2.0 min.", "Our DFT code, r²SCAN single point, 15 runs (spin-polarised): from 10 s (16 atoms, 243 k-points, light settings) to 14 min (64 atoms, 216 k-points) on 16 vCPUs, summing to 46 min.", "Our DFT code, r²SCAN relaxation, 6 runs (spin-polarised): from 51 s (16 atoms, 196 k-points, 4 steps) to 15 min (64 atoms, 216 k-points, 4 steps) on 16 vCPUs, summing to 36 min.", "Our DFT code, r²SCAN single point, 8 runs (spin-polarised, light settings): from 20 s (16 atoms, 243 k-points) to 4.5 min (32 atoms, 128 k-points) on 16 vCPUs, summing to 12 min.", "Our DFT code, r²SCAN single point with band energies (16 atoms, 864 k-points, bands at 190 k-points, spin-polarised): 95 s on 16 vCPUs (AMD EPYC).", "Our DFT code, r²SCAN single point with density of states (16 atoms, 98 k-points, 784-point k-mesh for the density of states, spin-polarised): 41 s on 16 vCPUs (Intel Xeon).", "Our DFT code, r²SCAN+SOC single point with density of states (16 atoms, 98 k-points, 784-point k-mesh for the density of states): 7.4 min on 16 vCPUs (Intel Xeon).", "Together these used 28 vCPU-hours."]}}